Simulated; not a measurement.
{"formula": "NaSi3BO8", "space_group": "P-1", "property": "the elastic constants, and the bulk, shear and Young's moduli", "method": {"name": "small strains, starting from the crystal as relaxed in rVV10", "program": "VASP 6.6.1", "run_in": "rVV10", "as_run": ["VASP strained the relaxed crystal, in rVV10."], "by_quantity": ["bulk modulus: rVV10, Hill's mean"], "in_general": "The cell is strained slightly along each independent direction, its atoms are relaxed, and the elastic constants are read from the stresses, in the ground state's own method and magnetic order. The moduli are Hill's means for a dense polycrystal at 0 K. They say how a perfect crystal gives at first, and nothing of when it yields or breaks. Our DFT code, VASP or ABINIT gives the forces and stresses, and our own scripts fit the constants to them. Outside our DFT code they also relax the atoms, and they correct VASP's stress for its cutoff."}, "notes": ["VASP strained the relaxed crystal, in rVV10."], "values": {"bulk_modulus_in_GPa": 77, "shear_modulus_in_GPa": 48, "Young's_modulus_in_GPa": 118}, "structure": {"cell": {"a": 6.868, "b": 7.231, "c": 7.492, "alpha": 115.71, "beta": 100.64, "gamma": 106.85}, "sites": [["Na", "2i", 0.131, 0.2633, 0.2472], ["Si", "2i", 0.2092, 0.8164, 0.196], ["Si", "2i", 0.32, 0.8005, 0.5993], ["Si", "2i", 0.354, 0.5441, 0.8165], ["B", "2i", 0.222, 0.1716, 0.8519], ["O", "2i", 0.0036, 0.141, 0.8724], ["O", "2i", 0.2019, 0.705, 0.3463], ["O", "2i", 0.2129, 0.9399, 0.7514], ["O", "2i", 0.2329, 0.6498, 0.9785], ["O", "2i", 0.2715, 0.275, 0.7269], ["O", "2i", 0.2746, 0.5651, 0.6046], ["O", "2i", 0.3822, 0.3126, 0.0754], ["O", "2i", 0.4167, 0.0652, 0.3283]], "relaxed_in": "rVV10", "starting_structure": "a measured one from the Crystallography Open Database"}, "notes_on_the_results": {"notes": ["Elastic constants in GPa (atoms relaxed under strains of about 1%, x along a and y in the plane of a and b): C₁₁ = 213, C₁₂ = 16.3, C₁₃ = 50.5, C₂₂ = 167, C₂₃ = 49.9, C₃₃ = 119, C₄₄ = 56.7, C₅₅ = 37.9, C₆₆ = 37.3, C₁₄ = 1.8, C₁₅ = 13.5, C₁₆ = 8.1, C₂₄ = −30.8, C₂₅ = 6.3, C₂₆ = −11.1, C₃₄ = −20.3, C₃₅ = 6.1, C₃₆ = 5.1, C₄₅ = 0.2, C₄₆ = 7.7, C₅₆ = −2.6.", "A polycrystal, by Hill's mean: bulk modulus 76.5 GPa, shear modulus 47.6 GPa, Young's modulus 118 GPa, Poisson's ratio 0.24."]}, "run_times": {"this_calculation": ["The learned potential PET-OMat, finite-difference Hessian to precondition DFT's relaxation, 13 runs (26 atoms): 13 to 16 s each on 4 vCPUs (AMD EPYC), summing to 2.9 min.", "VASP, rVV10 relaxation in a fixed cell for the elastic constants, 13 runs (26 atoms, 64 k-points): from 3.9 min (3 steps) to 9.8 min (4 steps) on 32 vCPUs, summing to 85 min.", "Together these used 45 vCPU-hours."]}}